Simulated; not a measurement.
{"formula": "NdPS", "space_group": "Pnma", "property": "point defect", "of": {"defect": "interstitial H"}, "method": {"name": "DD-RSH-CAM supercell at one k-point, with the atoms held where r²SCAN left them after a search in PBEsol, and corrected for its size", "program": "VASP 6.6.1, with our DFT code for the band gap and the permittivities, and pydefect 0.10.1 for the correction", "known_error": "Hydrogen's levels were 0.13 eV from measured ones on average in eight semiconductors."}, "notes": ["Charges from +1 to −1 were calculated, in a supercell of 96 atoms whose images lie 11.2 Å apart. There, at one mean-value k-point, away from Γ, VASP relaxed 15 defect structures with PBEsol, and then, with r²SCAN, the best at each charge that the defect held. A relaxation stops, often at its first step in the second functional, once it is predicted to gain under 4 meV more in the first or 8 meV in the second, and that gain is counted. One that runs out of steps may have up to 50 meV left. The size correction (after Kumagai and Oba) uses a static permittivity of 15.6 to 17.6 by axis.", "VASP then ran DD-RSH-CAM on two of the defect's structures and on the perfect cell, with the atoms held. Those are the states that were stable in r²SCAN or might become so, and the hybrid hasn't tested any other charge. The valence-band top is the perfect cell's highest level, moved by r²SCAN's step from its k-point to the true top, and the gap of 0.8 eV is DD-RSH-CAM's by our DFT code. The 4f electrons of Nd are held in the core, so any band edge, level or trapping that they would bring is left out. DD-RSH-CAM's share of exact exchange falls from 100% at short range to 10% at long range, which is the inverse of the crystal's electronic permittivity, and is half way between at 0.4 Å.", "Only its likeliest places were calculated, so a lower one may have been missed. Only the nearest neighbours are listed, so longer bonds may be left out.", "A shallow level's depth isn't the hybrid's own, since the model takes its mass and permittivity from the study in r²SCAN.", "The remaining notes are on the crystal's structure and ground state.", "Nd is calculated as trivalent, with its 4f electrons held in the core, so their moment and levels are left out. Its PAW file is pslibrary's, regenerated with an added f projector that was set by agreement with VASP."], "caution": "Some of these results are doubtful; see the notes after them.", "values": {"host_band_gap_eV": 0.78, "stable_charges": [1, 0], "transition_levels": [{"charges": "+1/0", "above_valence_band_eV": 0.76, "below_conduction_band_eV": 0.02, "kind": "shallow donor"}]}, "structure": {"cell": {"a": 5.586, "b": 5.517, "c": 17.196}, "sites": [["Nd", "4c", 0.0164, 0.25, 0.148], ["Nd", "4c", 0.483, 0.25, 0.8626], ["P", "8d", 0.1949, 0.5451, 0.9972], ["S", "4c", 0.0124, 0.25, 0.3175], ["S", "4c", 0.4844, 0.25, 0.6894]], "relaxed_in": "r²SCAN", "starting_structure": "a calculated one from the Materials Project"}, "ground_state": {"method": "r²SCAN", "program": "our DFT code", "energy_above_hull_meV_per_atom": 0, "magnetic_order_without_4f_moments": "none"}, "notes_on_the_results": {"notes": ["As the Fermi level rises through the gap, the defect's charge goes from +1 to 0. (+1/0) is shallow: no deeper state of its electron was found, and a hydrogen-like model with a calculated band mass of 0.32 free-electron masses binds it by roughly 0.016 eV. No negative state was found to be stable in the gap.", "Counting from the valence-band top, the study from r²SCAN's energies, in HSE06's gap of 0.8 eV, has (+1/0) shallow, about 0.016 eV from the conduction-band bottom by a hydrogen-like model.", "At a charge of +1, it has 1 P at 1.45 Å.", "In DD-RSH-CAM some of the charge is in a band at a charge of 0, so that state is left out.", "These further numbers aren't settled. A state at a charge of 0 isn't counted, since some of the charge is in a band. If it is counted, then by DD-RSH-CAM's own states, at +1 and 0, (+1/0) lies 0.09 eV inside the conduction band. The energy of so spread an electron depends on the cell. At its one k-point, the perfect crystal's lowest empty level lies 0.42 eV above the conduction-band bottom, and the electron gains up to 0.14 eV by exchange with itself.", "The remaining notes are on the crystal's structure and ground state.", "Learned potentials relaxed some other structures of this formula and put them higher, and DFT didn't calculate them, so one may still be lower.", "In r²SCAN, a gap as narrow as this crystal's is often half the real one, or less."]}, "run_times": {"this_property": ["Our DFT code, r²SCAN DFPT permittivity and Born charges with their ground state (24 atoms, 50 k-points, 6×6×6 k-mesh for the field's response in a reduced basis): 6.4 min on 16 vCPUs (AMD EPYC).", "Our DFT code, RPA@r²SCAN dielectric matrix at one q-point with its ground state (24 atoms, 2 k-points, 2,210 empty bands, 100 eV screening cutoff): 2.5 min on 16 vCPUs (Intel Xeon).", "Our DFT code, DD-RSH-CAM single point (24 atoms, 36 k-points): 7.2 min on 32 vCPUs (Intel Xeon).", "Our DFT code, DD-RSH-CAM's screened stand-in single point with band energies (24 atoms, 36 k-points, bands at 5 k-points): 5.8 min on 32 vCPUs (AMD EPYC).", "Our DFT code, r²SCAN single point (24 atoms, 18 k-points): 12 s on 4 vCPUs (AMD EPYC).", "Our DFT code, HSE06 single point with band energies (24 atoms, 36 k-points, bands at 5 k-points): 7.1 min on 32 vCPUs (AMD EPYC).", "Our DFT code, r²SCAN single point with band energies (24 atoms, 36 k-points, bands at 4 k-points): 25 s on 4 vCPUs (AMD EPYC).", "Our DFT code, r²SCAN DFPT Γ-point phonons, permittivity and Born charges with their ground state (24 atoms, 50 k-points, 6×6×6 k-mesh for the field's response in a reduced basis): 22 min on 16 vCPUs (AMD EPYC).", "pydefect, finite-size charge corrections, 24 runs: 2 to 7 s each on 4 vCPUs (AMD EPYC), summing to 73 s.", "Its runs, timed or not, include those on the perfect crystal, and the semilocal search for the defect's structures."]}}